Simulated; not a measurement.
{"kind": "a ferroelectric domain wall's energy and its barrier to moving", "material": "CuI", "phase": "wurtzite (P6₃mc), whose non-polar parent has flat hexagonal layers. That phase is assumed, and needn't be the stable one, nor switch in practice", "condition": "on its own relaxed lattice", "wall": "180° wall on (11-20), the armchair inversion boundary", "method": "Plane-wave PAW DFT at 0 K, with no applied field and no zero-point energy, in our DFT code, whose builds are named with the runs below. The main method is r²SCAN+rVV10, on whose forces the structures were relaxed. The periodic cell has 60 sites and two walls, and is 32 Å long. Its first two vectors are the single domain's, and its third was free. The two domains were joined at a plane and relaxed, from 3 starts. The learned potential PET-MAD then relaxed 15 shaken or shifted copies of one wall, and found no other low form that passed our tests. In these soft halides the lower structures that such a search finds are mostly no single flat wall, as further rows reverse or cations leave their columns, though some are another form of one. So the wall was kept as the plain join relaxed, in every method. The step is a climbing elastic band of 9 images, on which one wall moves by 2.11 Å to its next like place, everywhere at once. PET-MAD relaxed 4 starting paths, and DFT 1 of them, with steps that the potential proposed. All that was done again in r²SCAN and PBEsol, each from its own relaxed crystal. The values in LDA and HSE06 are single points on the main method's structures, stretched to each one's own lattice, which tend to agree better than separate relaxations would. Our DFT code's energies are on a 3×3×1 k-mesh through Γ, where the relaxations had it shifted, at a cutoff of 450 eV (360 in HSE06). Its search for lower electronic states was on for each of those points, which were closed shells, without spin. A real wall moves far more easily, by small nuclei and with the help of heat.", "numerical_checks": "In a few early wurtzites and PbTiO₃, VASP's wall energies and barriers on the same structures lay within 3% of these. In 19 walls a search three times as wide changed no energy by over 0.1%, and lowered no barrier by over 3.4 mJ/m² (7%). In short cells of 17 wurtzites and PbTiO₃ the RPA's wall energies lay 3 to 14% over r²SCAN's, and its barriers within 9%. In AgI, CuI and CuBr its energies were 25 to 290% higher, and its barriers up to 41%. In nine fluorites its energies lay within 3%, but for the Pbca wall's, which were about 10 mJ/m² (35 to 71%) lower, and its barriers were up to 54% higher. In longer cells GaN's values moved by under 1%, and the energy and barrier of PbTiO₃'s 90° wall by 1.5 and 11%.", "series": ["Domain walls in CuI, on its own relaxed lattice, changing the wall", "The 180° wall on (11-20), the armchair inversion boundary, in bulk CuI that is strained across its polar axis, changing the biaxial strain", "The 180° wall on (11-20), the armchair inversion boundary, in crystals of the wurtzite family on their own lattices, changing the crystal"], "lab_check": "No measured barrier or binding energy was found, nor any directly measured wall energy, so those are unchecked. The main method met five of six marks on walls' structure and gap, which were set beforehand. At GaN's (10-10) wall one domain's Ga layers lie 7.5 pm along c from the other's N layers, against a measured 8 ± 1 (7% less), and the wall expands by 4.7 pm, against 0 ± 4, which is the miss (1.7% of the planes' spacing; Labat et al., doi:10.1021/acsnano.5b03857). That plane is lower than (11-20), as is seen. The gap there is unchanged within 0.4%, where luminescence suggests a fall of 0.55% (arXiv:1607.04036). That met its mark only barely, so small changes of a gap shouldn't be trusted. In GaN with 31% Sc, the steps between facing columns are 2% larger for the metals, and 15% smaller for N, than those imaged in a film that its authors modelled at that share (arXiv:2312.08645).", "doubts": ["Some of these results are doubtful; see the notes after them."], "wall_energy_mJ_per_m2": {"r²SCAN+rVV10": 26.9, "r²SCAN": 33.8, "PBEsol": 31.2, "LDA": 36.6, "HSE06": 77.4}, "lower_structures_that_aren't_counted": "The search, or a dip in a band, lowered the cell by 9 mJ/m² in r²SCAN+rVV10 and 11 mJ/m² in PBEsol, so the plain join is only metastable there.", "barrier_to_one_step_mJ_per_m2": {"r²SCAN+rVV10": 82.0, "r²SCAN": 71.1, "PBEsol": 88.7, "LDA": 105.4, "HSE06": 44.2}, "frame": "The wall lies in the xy plane, with the domain A above it and B below, and a step moves it upwards, so that B grows. From the non-polar parent, A's cations are shifted against its anions towards +x, and B's towards −x, and at a 90° wall both towards +z as well. A row is a line of atoms along x.", "in_r²SCAN+rVV10": {"single_domain": {"lattice_Å": {"a": 4.211, "c": 6.956}, "change_of_polarisation_as_the_wall_passes_by_Berry_phases_µC_per_cm2": 53.3}, "expansion_across_the_wall_pm": -7, "offset_of_A's_cation_lattice_from_B's_along_x_and_y_pm": [209, 0], "rows_across_the_wall": {"columns": "element, height above the wall (Å), shift along x (Å) from the middle of its three anions in the basal plane and the two along c", "rows": ["Cu -7.4 -0.896", "Cu -7.4 -0.896", "Cu -5.3 -0.896", "Cu -5.3 -0.896", "Cu -3.2 -0.891", "Cu -3.2 -0.891", "Cu -1.1 -0.964", "Cu -1.1 -0.964", "Cu 1.1 0.964", "Cu 1.1 0.964", "Cu 3.2 0.890", "Cu 3.2 0.890", "Cu 5.3 0.897", "Cu 5.3 0.897", "Cu 7.4 0.895", "Cu 7.4 0.896"]}, "bonds_and_charges": {"about": "An ion's neighbours are the counter-ions within 1.27 times the mean of its three shortest bonds.", "in_a_domain": {"Cu": {"ions_by_number_of_neighbours": {"4": 2}, "shortest_mean_longest_bond_Å": [2.583, 2.589, 2.591], "least_and_most_Bader_charge": [0.36, 0.36]}, "I": {"least_and_most_Bader_charge": [-0.36, -0.36]}}, "within_2.9_Å_of_the_wall": {"Cu": {"ions_by_number_of_neighbours": {"4": 4}, "shortest_mean_longest_bond_Å": [2.585, 2.611, 2.622], "least_and_most_Bader_charge": [0.36, 0.36]}, "I": {"least_and_most_Bader_charge": [-0.36, -0.36]}}, "the_same_at_the_top_of_the_step": {"Cu": {"ions_by_number_of_neighbours": {"3": 1, "4": 5}, "shortest_mean_longest_bond_Å": [2.512, 2.59, 2.646], "least_and_most_Bader_charge": [0.35, 0.38]}, "I": {"least_and_most_Bader_charge": [-0.42, -0.34]}}}, "step": {"wall's_area_in_the_cell_Å2": 50.7, "images'_energies_meV": [0, 24, 168, 261, 135, -26, 141, 261, 169, 25, 0], "share_of_the_step's_dipole_by_formal_charges": [0.0, 0.01, 0.11, 0.25, 0.42, 0.5, 0.59, 0.76, 0.89, 0.99, 1.0], "furthest_move": "Cu, by 2.04 Å", "order": "The cell's 2 moving rows go one after another."}}, "in_r²SCAN": {"lattice_Å": {"a": 4.244, "c": 6.998}, "change_of_polarisation_as_the_wall_passes_by_Berry_phases_µC_per_cm2": 52.3}, "in_PBEsol": {"lattice_Å": {"a": 4.187, "c": 6.9}, "change_of_polarisation_as_the_wall_passes_by_Berry_phases_µC_per_cm2": 53.7}, "band_edges": {"about": "On the k-mesh, with the potentials lined up in the middles of the domains.", "r²SCAN+rVV10": {"gap_of_a_single_domain_eV": 1.729, "gap_of_the_cell_with_walls_eV": 1.697, "shifts_of_its_valence_and_conduction_edges_eV": [-0.05, -0.08]}, "HSE06": {"gap_of_a_single_domain_eV": 2.634, "gap_of_the_cell_with_walls_eV": 2.585, "shifts_of_its_valence_and_conduction_edges_eV": [-0.04, -0.09]}}, "structure_in_r²SCAN+rVV10": {"about": "The atoms within 5.5 Å of the plane where the domains were joined, in Å.", "cell": [[6.956, 0.0, 0.0], [0.0, 7.293, 0.0], [0.0, 3.646, 31.437]], "atoms": ["Cu -1.165 2.309 -5.223", "Cu 2.313 4.743 -5.223", "I -0.269 4.741 -5.232", "I 3.209 2.311 -5.232", "Cu -1.158 5.976 -3.134", "Cu 2.321 1.076 -3.134", "I -0.263 1.099 -3.116", "I 3.215 5.952 -3.116", "Cu -1.176 2.237 -0.941", "Cu 2.302 4.815 -0.941", "I -0.278 4.698 -1.054", "I 3.200 2.354 -1.054", "Cu 0.934 5.884 0.939", "Cu 4.412 1.168 0.939", "I 0.035 1.051 1.053", "I 3.513 6.000 1.053", "Cu 0.914 2.329 3.135", "Cu 4.392 4.722 3.135", "I 0.020 4.745 3.113", "I 3.498 2.306 3.113", "Cu 0.922 5.955 5.219", "Cu 4.401 1.096 5.219", "I 0.027 1.094 5.234", "I 3.505 5.957 5.234"]}, "notes_on_the_results": {"doubts": ["The values are those of the plain join, though the search found a lower structure in at least one functional.", "In r²SCAN+rVV10: The band passes a form that lies at least 26 meV below both its ends (9% of its height), which the values leave out.", "In PBEsol: The band passes a form that lies at least 32 meV below both its ends (10% of its height), which the values leave out.", "A barrier is its band's top over that join, and the images can step over a well. "]}, "run_times": ["r²SCAN+rVV10 relaxation of the unit cell in our DFT code, with starts or steps proposed by the learned potential PET-MAD, and its Berry phases (4 atoms): 41 s on 8 vCPUs (AMD EPYC).", "r²SCAN+rVV10 relaxations and elastic bands of a clean wall in our DFT code, with starts or steps proposed by the learned potential PET-MAD, 2 runs (60 atoms): 1,712 to 4,785 s each on 16 vCPUs (Intel Xeon).", "r²SCAN+rVV10 single points in our DFT code, with a search for lower electronic states (60 atoms): 235 s on 16 vCPUs (AMD EPYC).", "LDA relaxation of the unit cell in our DFT code, with starts or steps proposed by the learned potential PET-MAD, and its Berry phases (4 atoms): 45 s on 8 vCPUs (AMD EPYC).", "LDA single points in our DFT code, with a search for lower electronic states (60 atoms): 137 s on 16 vCPUs (Intel Xeon).", "HSE06 relaxation of the unit cell in our DFT code, with starts or steps proposed by the learned potential PET-MAD (4 atoms): 43 s on 8 vCPUs (AMD EPYC).", "HSE06 single points in our DFT code, with a search for lower electronic states (60 atoms): 50 s on one H100.", "r²SCAN relaxation of the unit cell in our DFT code, with starts or steps proposed by the learned potential PET-MAD, and its Berry phases (4 atoms): 56 s on 8 vCPUs (AMD EPYC).", "r²SCAN relaxations and elastic bands of a clean wall in our DFT code, with starts or steps proposed by the learned potential PET-MAD (60 atoms): 2,764 s on 16 vCPUs (Intel Xeon).", "r²SCAN single points in our DFT code, with a search for lower electronic states (60 atoms): 267 s on 16 vCPUs (Intel Xeon 6975P-C).", "PBEsol relaxation of the unit cell in our DFT code, with starts or steps proposed by the learned potential PET-MAD, and its Berry phases (4 atoms): 56 s on 8 vCPUs (AMD EPYC).", "PBEsol relaxations and elastic bands of a clean wall in our DFT code, with starts or steps proposed by the learned potential PET-MAD, 2 runs (60 atoms): 774 to 6,905 s each on 16 vCPUs (AMD EPYC, Intel Xeon).", "PBEsol single points in our DFT code, with a search for lower electronic states (60 atoms): 82 s on 16 vCPUs (Intel Xeon 6975P-C)."]}